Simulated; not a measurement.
{"film": "amorphous In–Ga–Zn oxide (In:Ga:Zn = 2:1:2)", "defect": "an oxygen vacancy", "series": "Oxygen vacancies in amorphous In–Ga–Zn oxide (In:Ga:Zn = 2:1:2), from site to site", "method": "Plane-wave PAW DFT in our DFT code, at the one k-point (¼, ¼, ¼) and at the film's own fixed lattice. r²SCAN found the structures, with the middle of a smooth cutoff at 330 eV in the searches and then at 540 eV. HSE06, DD-PBE0 and HISS are single points at those structures, at 510 eV. DD-PBE0 has 1/ε∞ = 0.265 of exact exchange, by the film's calculated ε∞, and HISS is a double range-separated hybrid. An even number of electrons was relaxed without spin, and then tested for a lower magnetic state in r²SCAN, but in the hybrids only at saddles with a narrow gap. \"HSE06, relaxed\" is no single point, but has each structure converged again in HSE06. At each charge DFT relaxed starting structures about the site, and for a full shell that stayed there a learned potential proposed more. The lowest form at the site was taken, which needn't be the lowest in the cell. Where hops were searched, it then settled, step by step, into any lower minimum that it reaches with its electrons kept, either over less than 0.2 eV or, if that minimum is no hop away, by a way no higher than its lowest hop. Values are for the settled form unless they say otherwise. A vacancy lies at that O site of the perfect film which is left over when all O are matched to those by the least movement, so it can move while trapped electrons stay on some of the same metals. An ionised one often settles at another site, and its main level then includes that move. Annealing, which wasn't done, would let an ionised one find lower sites and the glass close up further about it, and so raise its levels. A formation energy has the Fermi level at the conduction edge, counts O from ½O₂ and H from ½H₂ at rest, and has Kumagai and Oba's correction for a charge's images. A level (q/q′) is the Fermi level at which those charges tie. Levels are counted from the same method's conduction edge in the perfect cell, with its atoms at rest, so a negative one is in the gap and a positive one in the band. That edge is at Γ, from a 2×2×2 mesh. Electrons that spread over more than a quarter of the atoms are the band's, and give no value. Atoms' shares and charges, lengths and harmonic wavenumbers are r²SCAN's. A free energy adds the ideal gas and three modes for each atom that comes or goes, and no other change in the film's vibrations or edges. To see whether the glass itself had relaxed, each full shell's form was undone, with any missing O put back in the best of up to 25 holes. A form one hop away wasn't, and may include such a gain. It's the end of one of the lowest few hops, and others may end lower. In, Ga and Zn count as bonded to O within 2.65, 2.35 and 2.5 Å, and to H within 2.45, 2.2 and 2.25. A bond to O is broken or made if it passes that by 0.15 Å on both sides. Coordinates are in Å from the O, the vacant site, the H or the middle of two H.", "film's_making": "The film is modelled by 7 cubic, periodic and stoichiometric cells of 161 atoms, with no surface and no hydrogen of their own. A learned potential cooled each from a melt, at 10 K/ps from 1,900 to 700 K, at no pressure. 1 more of this film's cells was dropped for beginning to crystallise. r²SCAN relaxed the cells to zero pressure, though a cube keeps a shear stress of about 1 GPa, and aged them: it put a vacancy (neutral, and +2) or a proton at each O, or a hydride beside each metal atom, relaxed, undid that and relaxed again, and kept any form that was over 0.04 eV lower with no O–O or metal–metal bond. A wider search can still find lower ones. A sputtered or ALD film isn't made so, and its structure may differ.", "known_errors": "At 34 sites r²SCAN's search was repeated with twice the effort and another seed. Of their 60 forms, 49 kept their energy within 0.05 eV. Seven came out lower, by up to 0.4 eV (about 30% of r²SCAN's gap), and four higher, by up to 0.75. Forms in five compositions were relaxed again in cells eight times as large, in r²SCAN at the lower cutoff and with no new search. Some bare vacancies then gave their electrons to the band, and fell by 0.4 to 1.5 eV (30% of r²SCAN's gap or more), so the small cell can hold forms that a film wouldn't. They were all three neutral ones whose filled level lay within 0.3 eV of the conduction edge, three of 13 from there to 0.7, and seven of nine at +1 within 0.6, but none of 13 deeper forms. With electrons kept at the defect, 39 levels moved by 0.05 eV (root mean square; 4% of that gap), and 81 formation energies by 0.06, but 20 others, in which more than five atoms move over 0.5 Å, by 0.18 (15%). At the same structures, 16 r²SCAN levels differed in VASP by 0.04 eV, and 40 formation energies by 0.07 (root mean squares; 3 and 5% of the gap). From each method's conduction edge, 29 levels lay on average 0.57 eV higher in r²SCAN than in the RPA with G₀W₀'s edge, and 0.40 higher in HSE06 (19 and 14% of G₀W₀'s gap). DD-PBE0's and HISS's differed from the RPA's by 2 and 5% of it (root mean squares), though their gaps are 17% wider. Where the ionised vacancy barely stays at its site, how far it settles depends on the search. ", "lab_check": "We found no measured thermodynamic level or formation energy of this defect in an amorphous film, so those and their trends with composition are unchecked. In crystalline ZnO, each method makes the vacancy deep, with no stable +1 charge, as is observed. Its filled level's depth there was 32% (1.0 eV) less than its absorption peak's energy in HSE06, which misses our bar of 0.8 eV, and 9 to 11% less in DD-PBE0 and HISS. With no bar set, 53 neutral vacancies' filled levels in amorphous InGaZnO₄ were compared with the mean optical depths of states in two sorts of transistor, which were put down to vacancies only by comparison with DFT. On average HSE06's were 17 and 31% too shallow, DD-PBE0's 36 and 13% too deep, and HISS's within 15%. HSE06's gap of amorphous InGaZnO₄ is 21% under measured ones, and DD-PBE0's and HISS's are 8 to 9% over.", "cell": {"atoms": "In28 Ga14 Zn28 O91", "side_Å": 12.69, "film's_density_g/cm³": 6.03}, "site": "cell 7, site 71 (In2Ga), an O that was chosen at random, apart from its cell's others", "that_O_in_the_perfect_film": {"its_metals_(and_how_many_O_each_has)": "Ga at 1.90 Å (5 O), In at 2.04 Å (4 O), In at 2.11 Å (6 O)", "Bader_charge_e": -1.29, "electron's_potential_energy_over_the_mean_at_O_eV": 0.12, "atoms_within_3.5_Å_xyz": "O 0.00 0.00 0.00; Ga -1.64 -0.94 0.13; In -0.26 2.02 -0.21; In 1.23 -1.06 1.34; O -0.58 -2.31 1.22; O -2.41 -0.01 -1.37; O -2.43 -0.19 1.74; O 1.87 -2.56 -0.48; O 1.48 2.56 -1.24; O 0.84 2.73 1.50; Ga 1.24 -2.12 -2.17; O 3.17 -0.44 1.03; Zn -1.46 -0.87 -2.92; O 0.52 -0.43 3.31; O -0.52 -2.43 -2.33; O -2.16 2.64 0.24; O 2.55 -0.69 -2.18; O -0.08 0.41 -3.40"}, "cell's_gap_eV": {"r²SCAN": 1.11, "HSE06": 2.23, "DD-PBE0": 3.07, "HISS": 3.14, "HSE06, relaxed": 2.27}, "calculated_static_permittivity_in_the_correction": 13.2, "charges": [{"charge": "+2", "starting_structures": "30, of which 1 went to another place or bonding", "film's_change": {"furthest_move": "O by 1.24 Å", "move_over_0.5_Å": "3 O, 2 Zn and 2 In", "bonds_broken": "3 In–O and 3 Zn–O", "bonds_made": "4 In–O and 2 Zn–O"}, "atoms_within_3.5_Å_xyz": "O -1.55 0.65 -0.85; Ga -1.86 -0.80 0.21; In 1.30 -1.11 1.43; O -0.60 -1.85 1.11; In -0.48 2.42 -0.35; O -2.52 -0.03 1.81; O 0.74 2.66 1.45; O 1.86 -2.49 -0.37; O 1.43 2.53 -1.26; O -0.47 -2.37 -2.14; Ga 1.31 -2.11 -2.10; O 2.56 -0.61 -2.05; O 3.14 -0.42 1.05; O 0.03 0.23 -3.40; O 0.53 -0.42 3.35", "formation_energy_eV": {"r²SCAN": 2.47, "HSE06": 2.51, "DD-PBE0": 3.24, "HISS": 3.37, "HSE06, relaxed": 2.5}, "of_which_the_images'_correction_in_r²SCAN_eV": 0.36, "a_lower_form_one_hop_away": {"hop": "the vacancy moves", "barrier_in_r²SCAN_eV": 0.35, "formation_energy_eV": {"r²SCAN": 2.18, "HSE06": 2.11, "DD-PBE0": 2.82, "HISS": 2.81, "HSE06, relaxed": 2.13}}}, {"charge": "+1", "starting_structures": "7, of which 5 gave electrons to the conduction band", "trapped_electrons": {"of_the_highest_filled_level": "In with 4 O has 22% (and gains 0.36 e), In with 5 O has 13% (and gains 0.24 e)", "closest_of_those_metals": "In–In at 3.40 Å, against 3.75 in the perfect film"}, "film's_change": {"furthest_move": "O by 0.84 Å", "move_over_0.5_Å": "2 O, 1 In and 1 Zn", "bonds_broken": "1 In–O and 1 Zn–O", "bonds_made": "2 In–O, 1 Ga–O and 1 Zn–O"}, "trapped_electrons'_Kohn–Sham_level_eV": {"r²SCAN": -0.51, "HSE06": -1.03, "DD-PBE0": -1.79, "HISS": -1.58, "HSE06, relaxed": -1.02}, "formation_energy_eV": {"r²SCAN": 3.2, "HSE06": 3.25, "DD-PBE0": 3.65, "HISS": 4.03, "HSE06, relaxed": 3.28}, "of_which_the_images'_correction_in_r²SCAN_eV": 0.12}, {"charge": "0", "starting_structures": "28, of which 2 gave electrons to the conduction band", "trapped_electrons": {"of_the_highest_filled_level": "In with 4 O has 22% (and gains 0.68 e), In with 5 O has 14% (and gains 0.42 e)", "closest_of_those_metals": "In–In at 2.93 Å, against 3.75 in the perfect film"}, "film's_change": {"furthest_move": "O by 0.80 Å", "move_over_0.5_Å": "2 O, 2 In and 1 Zn", "bonds_broken": "1 In–O and 1 Zn–O", "bonds_made": "1 In–O, 1 Ga–O and 1 Zn–O"}, "atoms_within_3.5_Å_xyz": "In -0.11 1.45 0.11; In 1.19 -0.90 1.28; Ga -1.87 -1.02 0.14; O -1.80 0.13 -1.31; O -0.67 -2.14 1.09; O 1.70 -2.35 -0.57; O 1.32 2.41 -1.24; O -2.54 -0.18 1.70; Ga 1.17 -1.81 -2.36; O -1.98 2.51 0.27; O 0.43 -0.18 -3.25; O 0.87 2.77 1.55; O 0.46 -0.41 3.34; Zn -1.39 -0.91 -2.97", "trapped_electrons'_Kohn–Sham_level_eV": {"r²SCAN": -0.58, "HSE06": -1.17, "DD-PBE0": -1.94, "HISS": -1.71, "HSE06, relaxed": -1.23}, "formation_energy_eV": {"r²SCAN": 2.98, "HSE06": 2.77, "DD-PBE0": 2.8, "HISS": 3.17, "HSE06, relaxed": 2.77}}], "level_(+2/0)_from_the_conduction_edge_eV": {"r²SCAN": 0.25, "HSE06": 0.13, "DD-PBE0": -0.22, "HISS": -0.1, "HSE06, relaxed": 0.13}, "that_level_with_the_lower_forms_one_hop_away_eV": {"r²SCAN": 0.4, "HSE06": 0.33, "DD-PBE0": -0.01, "HISS": 0.18, "HSE06, relaxed": 0.32}, "stable_charge_at_the_conduction_edge,_before_any_hop": {"r²SCAN": "+2", "HSE06": "+2", "DD-PBE0": "0", "HISS": "0", "HSE06, relaxed": "+2"}, "those_methods_agree_on_it": false, "levels_with_every_charge_at_the_chosen_site_eV": {"(+2/+1)": {"r²SCAN": 0.72, "HSE06": 0.74, "DD-PBE0": 0.41, "HISS": 0.67, "HSE06, relaxed": 0.78}, "(+1/0)": {"r²SCAN": -0.21, "HSE06": -0.48, "DD-PBE0": -0.85, "HISS": -0.86, "HSE06, relaxed": -0.51}}, "correlation_energy_U_there,_the_second_electron's_level_less_the_first's_eV": {"r²SCAN": -0.93, "HSE06": -1.22, "DD-PBE0": -1.26, "HISS": -1.53, "HSE06, relaxed": -1.29}, "notes": ["At charge +2, the film doesn't go back once the defect is undone, but in r²SCAN stays 0.15 eV over where it began.", "At charge +1, in r²SCAN, the highest filled level lies over the conduction edge or within 0.6 eV of it, so in a larger cell the band may take its electrons.", "At charge +1, the program warns of unconfirmed_state in HSE06, DD-PBE0 and HISS.", "In HISS, the other charge is the stable one after that hop."], "note_on_the_runs": "A run of rough relaxations has up to four, with the time of all and the steps of the longest.", "run_times": ["rough r²SCAN relaxations of a search, in our DFT code, 41 runs (160 to 161 atoms): 43 to 566 s each on 8 vCPUs (AMD EPYC, Intel Xeon).", "relaxations with a learned potential, and not DFT, 2 runs (160 atoms): 7 s each on one shared H100.", "r²SCAN relaxation and single point, in our DFT code, 5 runs (160 to 161 atoms): 127 to 523 s each on 8 vCPUs (AMD EPYC, Intel Xeon).", "single points in HSE06, DD-PBE0, HISS, with the search for lower states, in our DFT code, 4 runs (160 to 161 atoms): 35 to 153 s each on one H200.", "HSE06 relaxation and single point, in our DFT code, 4 runs (160 to 161 atoms): 20 to 63 s each on one H200.", "rough r²SCAN relaxations of a search, in our DFT code, 4 runs (160 atoms): 224 to 544 s each on 4 vCPUs (AMD EPYC, Intel Xeon).", "the molecule O₂ in each method, in our DFT code (2 atoms): 48 s on one H200.", "r²SCAN force constants by finite differences, in our DFT code (161 atoms): 158 s on 8 vCPUs (AMD EPYC).", "rough r²SCAN relaxations of a search, in our DFT code (161 atoms): 15 s on one H100.", "r²SCAN relaxation and single point, in our DFT code (161 atoms): 20 s on one H200.", "single points in r²SCAN, HSE06, DD-PBE0, HISS, with the search for lower states, in our DFT code (161 atoms): 128 s on one H200.", "single points in HSE06, with the search for lower states, in our DFT code (161 atoms): 36 s on one H200."]}